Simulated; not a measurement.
{"formula": "Sc6SiS5", "space_group": "C2/m", "property": "relaxed structure and formation energy", "method": {"name": "r²SCAN", "program": "dft", "known_error": "On compounds other than oxides and halides in our tests, it missed measured formation enthalpies by 0.06 eV per atom and volumes by 1.6% on average. Its competing phases and elements may have used any of our builds. Put on one zero, their energies agreed within 0.13 meV per atom in nine of ten, but about one magnetic run in fifty ended in another state."}, "notes": ["A learned potential took the relaxation's first steps, and DFT finished it. No distortion of lower symmetry was looked for, except any that an order of spins or orbitals brings, so the crystal may be unstable against one.", "The hull is built from a list of measured and predicted phases of these elements, in the same method. Most of those were relaxed by a learned potential and then loosely by DFT, which in a few left the potential's cell as it was.", "In our tests the cohesive energies of 22 transition metals missed by 0.4 eV per atom on average, and a compound carries its elements' errors in proportion.", "The states at the Fermi level are averaged over about 0.1 eV.", "A label such as Sc1 counts that element's sites, in the structure's order.", "The formation energy is relative to hcp Sc (ferromagnetic in r²SCAN, unlike the real metal; the moments lower that metal by about 40 meV per Sc atom), diamond Si and orthorhombic S₈.", "Our list of phases has no other structure of this formula, so none was compared."], "structure": {"cell": {"a": 6.442, "b": 11.165, "c": 6.446, "beta": 109.47}, "sites": [["Sc", "4i", 0.2467, 0, 0.7549], ["Sc", "8j", 0.2464, 0.1638, 0.247], ["Si", "2a", 0, 0, 0], ["S", "2d", 0, 0.5, 0.5], ["S", "4g", 0, 0.3332, 0], ["S", "4h", 0, 0.1681, 0.5]], "relaxed_in": "r²SCAN", "before_relaxation": {"source": "a calculated one from the Alexandria database", "space_group": "C2/m", "cell": {"a": 6.444, "b": 11.157, "c": 6.464, "beta": 109.35}, "sites": [["Sc", "4i", 0.2477, 0, 0.7548], ["Sc", "8j", 0.2468, 0.1648, 0.2473], ["Si", "2a", 0, 0, 0], ["S", "2d", 0, 0.5, 0.5], ["S", "4g", 0, 0.3333, 0], ["S", "4h", 0, 0.1674, 0.5]]}}, "values": {"formation_energy_eV_per_atom": -1.916, "energy_above_hull_meV_per_atom": 3, "cohesive_energy_eV_per_atom": 5.55, "band_gap_eV": 0.0, "states_at_fermi_level_per_eV_per_atom": 0.42, "unenhanced_sommerfeld_coefficient_mJ_per_K2_per_mol_of_atoms": 0.99, "density_g_per_cm3": 3.48, "volume_Å3_per_atom": 18.21, "magnetic_order": "none", "dimensions_of_bonding": 3, "is_polar": false, "nearest_neighbours_Å": {"Sc–Si": 2.59, "Sc–S": 2.63}, "neighbours": {"Sc1": "1 Si at 2.59 Å and 5 S (2 at 2.63, 2 at 2.65 and 1 at 2.67 Å)", "Sc2": "1 Si at 2.59 Å and 5 S (3 at 2.63, 1 at 2.64 and 1 at 2.66 Å)", "Si": "6 Sc at 2.59 Å [octahedron]", "S1": "6 Sc (4 at 2.63 and 2 at 2.67 Å)", "S2": "6 Sc (4 at 2.63 and 2 at 2.64 Å)", "S3": "6 Sc (2 at 2.63, 2 at 2.65 and 2 at 2.66 Å)"}, "shortest_distances_of_other_pairs_Å": {"Sc–Sc": 3.66}, "lowest_mixture_of_other_formulas": [{"formula": "Sc4SiS3", "space_group": "I4/mmm", "share_of_atoms": 0.667, "formation_energy_eV_per_atom": -1.817, "structure_is_by_analogy": true}, {"formula": "ScS", "space_group": "P6_3/mmc", "share_of_atoms": 0.333, "formation_energy_eV_per_atom": -2.123, "structure_is_by_analogy": true}], "energy_above_that_mixture_meV_per_atom": 3}, "notes_on_the_results": {"notes": ["Through its 5 S, each Sc shares edges with 8 Sc, and corners with 9 Sc (Sc–S–Sc 88 to 180°). That count leaves out Si.", "The relaxed crystal is itself among the listed phases, one from Alexandria.", "No lower state came from starting with parallel spins."]}, "run_times": {"relaxation_and_ground_state": ["The learned potential PET-MAD, first guess at the structure, which DFT may not use (12 atoms): 14 s on 4 vCPUs (Intel Xeon).", "r²SCAN single point, 5 runs (12 atoms): from 9 s (36 k-points, spin-polarised) to 27 s (180 k-points, spin-polarised, light settings) on 4 vCPUs, summing to 87 s.", "r²SCAN relaxation (12 atoms, 192 k-points, 4 steps): 3 s on one H100 GPU.", "r²SCAN single point with band energies (12 atoms, 6×6×6 k-mesh, bands at 282 k-points): 33 s on 4 vCPUs (AMD EPYC 9R14).", "Together these used 8.9 vCPU-minutes and 3 s of an H100."]}}